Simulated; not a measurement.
{"conductor": "NiSi (MnP type)", "space_group": "Pnma", "boundary": "(111) twin boundary", "disorientation_deg": 83, "guest": "H as an interstitial", "series": ["The resistance that guests add to the (111) twin boundary of NiSi (MnP type)", "The resistance that H adds to conductors' grain boundaries"], "method": "Landauer transmission at zero bias between two semi-infinite perfect crystals, from plane-wave PAW DFT in our DFT code, in r²SCAN, PBEsol and LAK (the meta-GGA of Lebeda, Aschebrock and Kümmel), all on one structure. The junction's potential comes from a slab of 161 atoms, with about 15 Å or more of each crystal, k-points that span 38 Å or more, a Gaussian smearing of 0.1 eV and no search for lower electronic states. Each crystal's potential comes from a bulk run of its own. The plane waves fade out smoothly around 510 eV in r²SCAN, 480 eV in PBEsol and 570 eV in LAK. The conductance per area, G, is averaged over the electrons' energies at 300 K, with the atoms at rest, and is summed over 717 inequivalent k-points in r²SCAN, which the program refined. With G₁ and G₂ the perfect crystals' ballistic conductances, the specific resistance is 1/G − (1/G₁ + 1/G₂)/2, a formula that takes the arriving electrons' directions to be randomised. 1 fΩ m² is 10⁻¹⁵ Ω m². Those sizes and methods are of the cell with 2.63 guests per nm². The clean boundary has the same cutoffs, in its own repeat.", "structure_found_by": "The clean boundary is flat, ordered and at 0 K. 1,863 trials on interatomic potentials, ranked by the learned potential PET-MAD, proposed its forms, at the crystal's own composition. r²SCAN relaxed the best in a periodic bicrystal, whose boundaries are about 13 Å apart, and this is the lowest that ended soundly, or the simplest that ties with it. It was then set between two perfect crystals at r²SCAN's lattice, which were held at the offset of that bicrystal's grains, and r²SCAN relaxed the 20 Å between them again, in a slab with about 7 Å or more of each. At 0.88 guests per nm², a learned potential proposed the guest's sites, r²SCAN relaxed 8 of them, and the lowest sound one was taken. Each denser cell starts from that site in a smaller repeat, with no new search, so it needn't be the lowest form at its coverage, and whether it would form wasn't calculated. Every cell was relaxed as a bicrystal with guests at one of its two boundaries, whose grains could part and slide, and then between perfect crystals as the clean one was. The guests are an ordered array, and not a random one. The dilute guest had no moment over 0.1 μB, so no cell has spin.", "tests": "On 15 ordered grain boundaries in 11 conductors, 25 Å of each crystal in the slab changed the resistance by at most 0.5%. Relaxing a region about 10 Å thicker around each of those boundaries changed its resistance by at most 2%. As a second code, SIESTA with TBtrans repeated 200 of our smaller ordered boundaries in PBEsol, on the same structures and by the same formula. Of those, 95 had a guest, and 183 were drawn at random. It gave no result on 2 more. Our DFT code's whole resistance differed from SIESTA's by a median 1.3%, and by at most 20%. In seven null tests, in which the guest was the host's own atom in a shaken supercell, the resistance came within 1.5% of the clean boundary's, and our margin for a real change is twice that. Without the refined run, what the guests add in the main method moved by a median 0.2% of the clean boundary's resistance, and by at most 3%, in 51 cells of 19 cases. A null test at copper's coherent twin was then 3.6% off, so without that run the margin is 7% at a boundary that reflects under a tenth.", "lab_check": "We found no usable measurement of what a known amount of an impurity adds to a boundary's resistance. On elemental metals' clean boundaries this method missed its lab check, as in earlier studies, since real polycrystals resisted up to several times as much.", "the_dilute_site": {"about": "In r²SCAN, PBEsol and RPBE, on r²SCAN's structures, scaled to each method's lattice, at a fixed length and at 0 K. A negative energy favours the boundary over the guest's lowest such site in the bulk. In 20 tests, twice the area moved such an energy by about 0.04 eV on average (3 to 6% of the mean size), and by 0.2 eV at most. The lab check above isn't of these energies.", "sort": "an added atom", "distance_from_the_boundary's_plane_A": 0.0, "segregation_energy_eV": {"r²SCAN": -0.81, "PBEsol": -0.79, "RPBE": -0.71}}, "by_coverage": [{"guests_per_nm2": 0.88, "guests'_spacing_along_their_rows_and_between_those_A": [10.1, 11.3], "doubts": ["Some of these results are doubtful; see the notes after them."], "results": {"r²SCAN": {"specific_resistance_fOhm_m2": 1.58, "conductance_per_fOhm_m2": 0.3111, "perfect_crystal's_ballistic_conductance_per_fOhm_m2": 0.612, "percent_of_channels_reflected": 49.2, "program's_estimate_of_the_k_sum's_error_in_the_conductance_percent": 0.7}, "PBEsol": {"specific_resistance_fOhm_m2": 1.5, "conductance_per_fOhm_m2": 0.3213, "perfect_crystal's_ballistic_conductance_per_fOhm_m2": 0.621, "percent_of_channels_reflected": 48.3, "program's_estimate_of_the_k_sum's_error_in_the_conductance_percent": 0.7}, "LAK": {"specific_resistance_fOhm_m2": 1.65, "conductance_per_fOhm_m2": 0.3031, "perfect_crystal's_ballistic_conductance_per_fOhm_m2": 0.607, "percent_of_channels_reflected": 50.1, "program's_estimate_of_the_k_sum's_error_in_the_conductance_percent": 0.7}}, "clean_boundary's_specific_resistance_fOhm_m2": {"r²SCAN": 1.55, "PBEsol": 1.47, "LAK": 1.63}, "added_resistance_fOhm_m2": {"r²SCAN": 0.03, "PBEsol": 0.03, "LAK": 0.03}, "added_as_percent_of_the_clean": {"r²SCAN": 2, "PBEsol": 2, "LAK": 2}, "agreement": "The change is within our margin of 3% in every method.", "in_r²SCAN": {"guest's_neighbours_within_1.25_times_its_shortest_bonds_A": {"Ni": [1.65, 1.66, 1.75]}, "widening_over_the_clean_boundary_A": 0.03, "grains'_slide_from_the_start_A": 0.0, "largest_change_in_a_distance_under_3.5_A_from_the_start_A": 0.03, "guest's_Bader_charge_e": "left out, as the program doubted its basins"}, "notes_on_the_results": {"doubts": ["In r²SCAN and PBEsol and LAK this cell or the clean one lacks the second, refined self-consistent run, so their difference is less sure."]}}, {"guests_per_nm2": 2.63, "guests'_spacing_along_their_rows_and_between_those_A": [6.1, 6.2], "doubts": ["Some of these results are doubtful; see the notes after them."], "results": {"r²SCAN": {"specific_resistance_fOhm_m2": 1.65, "conductance_per_fOhm_m2": 0.3047, "perfect_crystal's_ballistic_conductance_per_fOhm_m2": 0.612, "percent_of_channels_reflected": 50.2, "program's_estimate_of_the_k_sum's_error_in_the_conductance_percent": 0.7}, "PBEsol": {"specific_resistance_fOhm_m2": 1.56, "conductance_per_fOhm_m2": 0.315, "perfect_crystal's_ballistic_conductance_per_fOhm_m2": 0.621, "percent_of_channels_reflected": 49.3, "program's_estimate_of_the_k_sum's_error_in_the_conductance_percent": 0.7}, "LAK": {"specific_resistance_fOhm_m2": 1.72, "conductance_per_fOhm_m2": 0.2968, "perfect_crystal's_ballistic_conductance_per_fOhm_m2": 0.607, "percent_of_channels_reflected": 51.1, "program's_estimate_of_the_k_sum's_error_in_the_conductance_percent": 0.6}}, "clean_boundary's_specific_resistance_fOhm_m2": {"r²SCAN": 1.55, "PBEsol": 1.47, "LAK": 1.63}, "added_resistance_fOhm_m2": {"r²SCAN": 0.09, "PBEsol": 0.09, "LAK": 0.1}, "added_as_percent_of_the_clean": {"r²SCAN": 6, "PBEsol": 6, "LAK": 6}, "agreement": "All 3 methods with a value have it raise the resistance, by 6%.", "in_r²SCAN": {"guest's_neighbours_within_1.25_times_its_shortest_bonds_A": {"Ni": [1.66, 1.66, 1.75]}, "widening_over_the_clean_boundary_A": 0.08, "grains'_slide_from_the_start_A": 0.01, "largest_change_in_a_distance_under_3.5_A_from_the_start_A": 0.08, "guest's_Bader_charge_e": -0.19}, "notes_on_the_results": {"doubts": ["In r²SCAN and PBEsol and LAK this cell or the clean one lacks the second, refined self-consistent run, so their difference is less sure."]}}], "the_boundary": {"about": "In r²SCAN, for the clean boundary in the periodic bicrystal. A bond joins unlike atoms within 2.94 Å. An atom is disturbed if its neighbours lie, as a root mean square, over a tenth of the shortest bond from their places in either grain.", "lattice_constants_A": [5.111, 3.345, 5.569], "energy_J_m2": 0.748, "excess_volume_A3_per_A2": 0.21, "repeat's_area_A2": 38.1, "the_boundary's_plane_is": "a mirror", "disturbed_atoms_per_nm2": 36.8, "net_bonds_missing_per_nm2": 10.5, "shortest_distances_A": {"bicrystal": {"Ni–Ni": 2.59, "Ni–Si": 2.23, "Si–Si": 2.27}, "bulk": {"Ni–Ni": 2.64, "Ni–Si": 2.26, "Si–Si": 2.65}}}, "structure_at_2.63_guests_per_nm2": {"guest's_place_among_the_atoms_between_counted_from_0": 33, "repeat_in_the_plane_A": [[6.1081, 0.0, 0.0], [-1.8314, 6.2326, 0.0]], "lower_crystal": {"fills_the_heights_below_A": 2.603, "vectors_A": [[6.1081, 0.0, 0.0], [-1.8314, 6.2326, 0.0], [-1.8314, 1.2567, 2.5006]], "atoms_A": [["Ni", -0.729, -0.012, 2.469], ["Ni", 0.427, 3.713, 3.681], ["Ni", 2.566, 3.734, 5.237], ["Ni", 1.409, 0.008, 4.025], ["Si", 0.002, 3.216, 1.383], ["Si", -0.304, 1.535, 4.239], ["Si", 1.834, 0.505, 6.323], ["Si", 2.141, 2.186, 3.466]]}, "atoms_between_A": [["Ni", 4.399, 2.471, 2.733], ["Si", 2.144, 2.175, 3.468], ["Ni", 0.431, 3.703, 3.683], ["Si", 1.836, 5.47, 3.821], ["Si", 4.282, 4.467, 3.876], ["Ni", 1.414, 0.0, 4.027], ["Si", -0.303, 1.527, 4.239], ["Ni", 3.552, 1.232, 4.971], ["Ni", 2.574, 3.722, 5.237], ["Si", 0.315, 3.423, 5.965], ["Ni", -1.395, 4.953, 6.17], ["Si", 1.84, 0.488, 6.323], ["Si", 2.461, 5.715, 6.395], ["Ni", 5.688, 1.25, 6.527], ["Si", 3.978, 2.777, 6.742], ["Ni", 1.722, 2.483, 7.469], ["Ni", 0.74, 4.967, 7.724], ["Si", 4.588, 4.681, 8.46], ["Ni", 2.87, 6.209, 8.713], ["Si", 0.007, 1.724, 8.826], ["Si", 2.462, 0.738, 8.877], ["Ni", 3.867, 2.518, 9.029], ["Si", 2.148, 4.035, 9.221], ["Ni", -0.128, 3.697, 9.954], ["Ni", 0.739, -0.017, 10.222], ["Si", 2.806, 5.853, 11.043], ["Ni", 2.904, 1.177, 11.13], ["Si", 4.302, 3.033, 11.393], ["Si", 0.625, 1.954, 11.408], ["Ni", 2.066, 3.679, 11.434], ["Si", 0.329, 5.2, 11.606], ["Ni", 4.99, 1.236, 12.749], ["Ni", 4.14, 4.919, 12.749], ["H", 3.252, 1.028, 12.749], ["Si", 0.328, 5.2, 13.891], ["Ni", 2.066, 3.679, 14.063], ["Si", 0.625, 1.953, 14.089], ["Si", 4.302, 3.033, 14.105], ["Ni", 2.903, 1.177, 14.367], ["Si", 2.806, 5.853, 14.455], ["Ni", 0.739, -0.017, 15.276], ["Ni", -0.128, 3.697, 15.544], ["Si", 2.148, 4.035, 16.276], ["Ni", 3.867, 2.517, 16.469], ["Si", 2.462, 0.738, 16.621], ["Si", 0.007, 1.724, 16.672], ["Ni", 2.87, 6.209, 16.785], ["Si", 4.587, 4.681, 17.038], ["Ni", 0.74, 4.967, 17.774], ["Ni", 1.722, 2.482, 18.028], ["Si", 3.979, 2.777, 18.755], ["Ni", 5.688, 1.25, 18.97], ["Si", 2.461, 5.715, 19.103], ["Si", 1.84, 0.488, 19.174], ["Ni", -1.395, 4.953, 19.328], ["Si", 0.316, 3.423, 19.532], ["Ni", 2.574, 3.722, 20.261], ["Ni", 3.552, 1.231, 20.526], ["Si", -0.302, 1.527, 21.259], ["Ni", 1.414, 0.0, 21.471], ["Si", 4.283, 4.467, 21.622], ["Si", 1.837, 5.47, 21.677], ["Ni", 0.432, 3.703, 21.815], ["Si", 2.145, 2.175, 22.03], ["Ni", 4.399, 2.471, 22.765]], "upper_crystal": {"fills_the_heights_above_A": 22.895, "vectors_A": [[-6.1081, 0.0, 0.0], [1.8314, -6.2326, 0.0], [1.8314, -1.2567, 2.5006]], "atoms_A": [["Ni", 5.012, 6.247, 15.26], ["Ni", 3.855, 2.521, 16.471], ["Ni", 1.716, 2.501, 18.027], ["Ni", 2.873, 6.226, 16.815], ["Si", 4.28, 3.019, 14.173], ["Si", 4.587, 4.699, 17.03], ["Si", 2.448, 5.729, 19.114], ["Si", 2.142, 4.049, 16.257]]}}, "run_times": ["r²SCAN relaxation between two leads, in our DFT code (110 atoms): 18 s on one H200.", "r²SCAN relaxation of a bicrystal and its third vector, in our DFT code, 4 runs (80 to 241 atoms): 53 to 442 s each on 32 vCPUs (AMD EPYC 9755, Intel Xeon).", "r²SCAN relaxation between two leads, in our DFT code, 2 runs (111 to 331 atoms): 286 to 544 s each on 32 vCPUs (AMD EPYC, AMD EPYC 9755).", "r²SCAN transmission in our DFT code (481 atoms): 726 s on one H100.", "PBEsol transmission in our DFT code (481 atoms): 794 s on one H100.", "LAK transmission in our DFT code (481 atoms): 1,573 s on one H100.", "r²SCAN transmission in our DFT code, 2 runs (160 to 161 atoms): 3,105 to 3,976 s each on 32 vCPUs (AMD EPYC 9755).", "PBEsol transmission in our DFT code, 2 runs (160 to 161 atoms): 2,378 to 3,268 s each on 32 vCPUs (AMD EPYC 9755).", "LAK transmission in our DFT code, 2 runs (160 to 161 atoms): 3,006 to 6,764 s each on 32 vCPUs (AMD EPYC 9755)."]}